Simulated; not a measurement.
{"formula": "Y2Au2GeSi", "space_group": "P3m1", "property": "Mössbauer parameters", "of": {"nucleus": "197Au"}, "method": {"name": "r²SCAN", "program": "dft", "known_error": "Those of linear gold(I) were 11 to 38% too small, and those of square-planar gold(III) up to 1.9 mm/s off, most of all where the measured one is near zero."}, "notes": ["Spin–orbit coupling is left out, which can move the gradients at and beside Au. In our tests it moved some heavy elements' by next to nothing, and Bi's in Bi₂Se₃ by over half.", "The line was fitted to shifts from −1.47 to +2.45 mm/s, so one outside that range may be further off."], "structure": {"cell": {"a": 4.344, "c": 7.618}, "sites": [["Y", "1a", 0, 0, 0], ["Y", "1a", 0, 0, 0.499], ["Au", "1b", "1/3", "2/3", 0.2336], ["Au", "1c", "2/3", "1/3", 0.7223], ["Ge", "1b", "1/3", "2/3", 0.7844], ["Si", "1c", "2/3", "1/3", 0.2764]], "relaxed_in": "r²SCAN", "starting_structure": "a calculated one from the Open Quantum Materials Database"}, "values": {"sites": {"Au1": {"isomer_shift_mm_per_s": null, "quadrupole_splitting_mm_per_s": 3.63, "Vzz_1e21_V_per_m2": 34.2, "asymmetry": 0, "Vzz_axis": "along c"}, "Au2": {"isomer_shift_mm_per_s": null, "quadrupole_splitting_mm_per_s": 3.32, "Vzz_1e21_V_per_m2": 31.3, "asymmetry": 0, "Vzz_axis": "along c"}}}, "ground_state": {"method": "r²SCAN", "program": "dft", "energy_above_hull_meV_per_atom": 9, "magnetic_order": "none"}, "notes_on_the_results": {"notes": ["The parameters are for atoms at rest. Velocities are for the γ ray of 77.3 keV. The splitting has the sign of eQVzz, for the ground level's tabulated quadrupole moment Q of +547 mb (Stone, IAEA, INDC(NDS)-0833, 2021). A site's number counts its element's sites in the structure's order.", "At Au1 the isomer shift comes out as +4.07 mm/s.", "At Au2 the isomer shift comes out as +3.94 mm/s.", "By Löwdin's projections in the DFT code, Au1's d orbitals hold 9.54 electrons, and dxy + dx²−y² − (dxz + dyz)/2 − dz² is −0.09, with z along the axis of Vzz; Au2's d orbitals hold 9.55 electrons, and dxy + dx²−y² − (dxz + dyz)/2 − dz² is −0.07, with z along the axis of Vzz. These counts move charge from anions to cations, so they compare only between sites with like neighbours, and to about 0.03 electron. A positive imbalance makes Vzz more positive, but uneven p orbitals, which aren't counted, often outweigh it.", "The isomer shift is against a source in Pt, from the density at the nucleus by a straight line that is fitted to the measured shifts of 12 sites. It misses those by nearly a fifth of their range, so the shift isn't given as a value."]}, "run_times": {"this_property": ["r²SCAN single point with electric field gradients (6 atoms, 3,600 k-points): 2.8 min on 4 vCPUs (Intel Xeon).", "r²SCAN single point with electric field gradients on a coarser k-mesh as a check (6 atoms, 1,944 k-points): 84 s on 4 vCPUs (Intel Xeon).", "r²SCAN single point (6 atoms, 972 k-points): 41 s on 4 vCPUs (Intel Xeon).", "Together these used 19 vCPU-minutes."]}}